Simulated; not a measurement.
{"formula": "Y3IrO6", "space_group": "R-3", "property": "point defect", "of": {"defect": "Ir vacancy", "site": ["Ir", "3a", 0, 0, 0]}, "method": {"name": "r²SCAN supercell at one k-point, searched from several starting structures in PBEsol, corrected for its size, and set against HSE06's band edges", "program": "VASP 6.6.1, with our DFT code for the band edges and the permittivity, and pydefect 0.10.1 for the correction", "known_error": "This sort of defect wasn't checked systematically, but donors' levels deeper than 0.1 eV were 0.4 eV from measured ones on average, and anion vacancies' 0.6 eV, and localised holes were up to 0.8 eV too deep; formation energies were 0.5 eV off for Schottky and Frenkel pairs, nearly all in halides, and a like calculation of neutral oxygen vacancies was 0.8 eV off."}, "notes": ["The remaining notes are on the crystal's structure and ground state.", "In our tests on compounds of Rh, Ir, Pd, Pt or Au with oxygen or a halogen, the gap in r²SCAN was typically 30 to 50% narrower than HSE06's, which may itself be too wide.", "With spin–orbit coupling a gap in r²SCAN is usually too narrow, so it needn't be nearer the real one than the gap without."], "caution": "Some of these results are doubtful; see the notes after them.", "structure": {"cell": {"a": 9.669, "c": 9.996}, "sites": [["Y", "18f", 0.0464, 0.267, 0.1865], ["Ir", "3a", 0, 0, 0], ["Ir", "3b", 0, 0, 0.5], ["O", "18f", 0.0305, 0.197, 0.8939], ["O", "18f", 0.0366, 0.2094, 0.4017]], "relaxed_in": "r²SCAN", "starting_structure": "a calculated one from the Alexandria database"}, "values": {"host_band_gap_eV": 3.85, "stable_charges": [-1, -2, -3], "further_charges_may_be_stable": true, "transition_levels": [{"charges": "-1/-2", "above_valence_band_eV": null, "below_conduction_band_eV": null}, {"charges": "-2/-3", "above_valence_band_eV": 1.51, "below_conduction_band_eV": 2.34, "kind": "hole localised at the defect"}], "formation_energy_with_fermi_level_at_valence_band_top_eV": {"-1": null, "-2": 1.93, "-3": 3.44}, "formation_energy_with_fermi_level_in_mid_gap_eV": -2.33, "growth_for_these_energies": {"favours_the_defect": "most", "chemical_potentials_from_elements_at_0_K_eV": {"Ir": 0.0}, "in_equilibrium_with": ["the phases into which the crystal would decompose, in its place", "elemental Ir"]}, "unpaired_electrons": {"-2": 1, "-3": 0}, "capture_of_a_carrier": {"charge_before": -2, "captures": "electron", "zero_phonon_line_eV": 2.34, "relaxation_energy_eV": 0.74, "mean_phonon_energy_meV": 70, "huang_rhys_factor": 10.6, "classical_barrier_to_nonradiative_capture_eV": 0.85, "emission_peak_if_radiative_eV": 1.59, "emission_width_at_300_K_eV": 0.58}}, "ground_state": {"method": "r²SCAN", "program": "our DFT code", "energy_above_hull_meV_per_atom": 78, "magnetic_order": "none"}, "notes_on_the_results": {"notes": ["Charges from +1 to −3 were calculated, in a supercell of 60 atoms whose images lie 9.7 Å apart. There, at one mean-value k-point, away from Γ, VASP relaxed 24 defect structures with PBEsol, and then, with r²SCAN, the best at each charge that the defect held. A relaxation stops, often at its first step in the second functional, once it is predicted to gain under 4 meV more in the first or 8 meV in the second, and that gain is counted. One that runs out of steps may have up to 50 meV left. The size correction (after Kumagai and Oba) uses a static permittivity of 13.2 to 13.6 by axis. Of two sites it is on the one that is lowest at a charge of −3, by 0.51 eV in PBEsol. Its other charges were started only there, and on another site its levels may differ.", "Aligned by the mean electrostatic potential, HSE06's valence-band top lies 0.87 eV below r²SCAN's, and its conduction-band bottom 0.56 eV above r²SCAN's, whose gap is 2.42 eV with the supercell's settings. These values leave out spin–orbit coupling, which narrows the ground state's gap by 0.21 eV. Unless it is said below, a deep level stays put while those edges move, so its depth changes by that edge's shift.", "The level (−1/−2) isn't given: a further hole may well be held like the one before it, but this method can't show how deeply. At the level (−2/−3) the hole is localised on a single Ir (one with 6 O neighbours). Its energy is taken from the orbital that it empties, in the distorted cell with that orbital filled, since r²SCAN would spread it out, and moves with the valence-band top from r²SCAN to HSE06. It isn't known whether the defect can turn positive.", "At a charge of −3, its 6 nearest O (at first 2.07 Å away) move about 0.15 Å outwards. At a charge of −2 the defect has the localised hole. 73% of its orbital is on one Ir. The Ir's 6 bonds to O, of 2.10 to 2.14 Å, shorten by between 0.02 and 0.09 Å.", "These energies put the crystal 78 meV per atom above its competing phases of other formulas, so it is taken as level with them, which narrows the chemical potentials' range or fixes them.", "At a charge of −2 the defect can capture an electron from the conduction-band bottom, which frees 2.34 eV. The atoms then move, by 1.9 amu^½ Å in mass-weighted distance, and give 0.74 eV to phonons, so the emission peaks at 1.59 eV. Of that relaxation, 0.27 eV is the correction for the cell's size, mostly for the ions' polarisation beyond it. The motion and its forces are only those within the cell. By the forces that set off that motion, the phonons' mean energy is 70 meV, and so the Huang–Rhys factor is 11. That makes the band 0.54 eV wide at half its height in the cold, and 0.58 eV at 300 K. The two states' parabolas cross 0.85 eV up, which is the classical barrier to capture without light. Any error in HSE06's gap passes into these energies. Stiff modes rule the phonons' mean energy, so the Huang–Rhys factor is a lower bound. The electron is taken from its band's edge, though by this method it first traps itself in this crystal, by 1.14 eV, which would lower the zero-phonon line by as much. In our tests in GaN, this method's emission peaks were 0.15 to 0.9 eV too low.", "At a charge of +1 and 0 at least one starting structure didn't settle, or rearranged the whole cell, and is left out. At a charge of −1 or above, the vacancy's holes can bond the anions around it in many ways. So further starting structures brought those anions together, or moved one towards the empty site. The most promising new structures, if any, were also relaxed in r²SCAN, and count where it finds them clearly lower. A still lower one isn't ruled out.", "By this method a hole also traps itself in the perfect crystal, by 0.64 eV, so no more than the rest of its depth binds it to the defect. Whether a charge more positive than −1 is stable isn't known, since that turns on an energy that this method can't give.", "These numbers aren't settled, and are only for information. With the Fermi level at the valence-band top, the formation energy came out at 6.17 eV at a charge of +1, 1.50 eV or less at 0 and 1.68 eV or less at −1. A bound isn't a run's energy, but that of the next charge with a weakly bound carrier added.", "O₂ is taken as no richer than at 1000 K and 1 bar, and all else is at 0 K. With the Fermi level less than 2.89 eV below the conduction-band bottom its energy is below zero, so it would form until it had pushed the Fermi level back. No growth is in equilibrium with so unstable a crystal. Its own atoms' chemical potentials are on average 0.08 eV higher than those that are used, and one element's may be many times that, which would shift the formation energies, but not the levels.", "The size correction reaches 2.2 eV, so the energy at a charge of −3 is less sure. In such a compound of Ir, HSE06's gap may be too wide as well as too narrow, and the levels' depths err with it. The edges' error also passes into the formation energies of charged states, and of those with a shallow or localised carrier."]}, "run_times": {"this_property": ["Our DFT code, r²SCAN single point (20 atoms, 54 k-points): 11 s on 4 vCPUs (Intel Xeon 6975P-C).", "Our DFT code, HSE06 single point with band energies (20 atoms, 54 k-points, bands at 1 k-point): 72 s on 16 vCPUs (AMD EPYC).", "Our DFT code, r²SCAN single point with band energies (20 atoms, 81 k-points, bands at 4 k-points): 7 s on 4 vCPUs (AMD EPYC).", "Our DFT code, r²SCAN DFPT Γ-point phonons, permittivity and Born charges with their ground state (20 atoms, 54 k-points, further k-points of its own for the field's response): 2.7 min on 4 vCPUs (Intel Xeon 6975P-C).", "pydefect, finite-size charge corrections, 27 runs: 2 to 3 s each on 4 vCPUs (AMD EPYC), summing to 57 s.", "Its runs, timed or not, include those on the perfect crystal, and any on an element, but not those behind its hull of competing phases."]}}